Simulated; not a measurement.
{"formula": "C8H12N2O6", "space_group": "P2_1/c", "property": "spin–orbit splittings at the band edges", "method": {"name": "r²SCAN with spin–orbit coupling", "program": "dft", "known_error": "In our tests on 11 semiconductors with no atom heavier than tellurium, r²SCAN's split-off energies were typically 5% under the measured ones (in Carrier and Wei, arXiv:cond-mat/0403409), while its gaps are usually too narrow, and its spin splittings have had only one test against measurement (Sakano et al., arXiv:1205.3005)."}, "notes": ["The bands, and so the gap, were made self-consistent with spin–orbit coupling, with no atom moved.", "The crystal has an inversion, which with time reversal keeps every level twofold, so no band's spins are split.", "Coordinates of k are in the reciprocal axes of the conventional cell.", "The remaining notes are on the crystal's structure and ground state.", "In a crystal of molecules, the gap in r²SCAN+rVV10 was typically 35 to 45% narrower than by G₀W₀ in our tests."], "values": {"r²SCAN_gap_without_the_coupling_eV": 3.82, "r²SCAN_gap_with_the_coupling_eV": 3.82, "valence_top_at": "near k = (0.33, 0, −0.17)", "conduction_bottom_at": "near k = (0.17, 0, −0.25)", "valence_spin_splitting_meV": 0, "valence_spin_splitting_coefficient_α_eV_Å": 0, "conduction_spin_splitting_meV": 0, "conduction_spin_splitting_coefficient_α_eV_Å": 0}, "structure": {"cell": {"a": 10.224, "b": 4.522, "c": 13.033, "beta": 123.37}, "sites": [["C", "4e", 0.0721, 0.0656, 0.177], ["C", "4e", 0.2592, 0.1811, 0.133], ["C", "4e", 0.3, 0.1251, 0.5597], ["C", "4e", 0.4203, 0.049, 0.9868], ["H", "4e", 0.05, 0.6188, 0.3612], ["H", "4e", 0.087, 0.6689, 0.667], ["H", "4e", 0.146, 0.1276, 0.2735], ["H", "4e", 0.1985, 0.1053, 0.4657], ["H", "4e", 0.3272, 0.5943, 0.1015], ["H", "4e", 0.458, 0.6779, 0.8674], ["O", "4e", 0.1173, 0.2613, 0.6077], ["O", "4e", 0.297, 0.563, 0.4039], ["O", "4e", 0.3471, -0.0028, 0.2067], ["N", "4e", 0.4329, 0.2642, 0.0618]], "relaxed_in": "r²SCAN+rVV10", "starting_structure": "a measured one from the Crystallography Open Database"}, "ground_state": {"method": "r²SCAN+rVV10", "program": "dft", "energy_above_hull_meV_per_atom": 201, "magnetic_order": "none"}, "notes_on_the_results": {"notes": ["Without the coupling, neither edge is a threefold level that lies clear of the other bands, so no split-off energy is given.", "The remaining notes are on the crystal's structure and ground state.", "Its volume ends 8% smaller than in the measured structure from which it began. The calculation leaves out thermal and zero-point expansion."]}, "run_times": {"this_property": ["r²SCAN single point, 2 runs (56 atoms): 6 s (24 k-points) and 25 s (80 k-points) on 16 vCPUs.", "r²SCAN single point with band energies, 2 runs (56 atoms, 24 k-points): 6 s (bands at 13 k-points) and 22 s (bands at 73 k-points) on 16 vCPUs.", "r²SCAN+SOC single point with band energies (56 atoms, 24 k-points, with a search for the band edges over many further k-points): 53 s on 16 vCPUs (AMD EPYC).", "Together these used 30 vCPU-minutes."]}}